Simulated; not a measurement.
{"formula": "NaYbP2S6", "space_group": "P-1", "property": "a calculation that gave no result", "of": {"calculation": "small strains"}, "method": {"name": "small strains, for the crystal as relaxed in r²SCAN+rVV10", "program": "The DFT code for the ground state"}, "notes": ["The remaining notes are on the crystal's structure and ground state.", "r²SCAN binds trivalent Yb too weakly, by about 0.6 eV for each Yb atom beyond its usual error, and divalent YbCl₂ by 0.4, in our tests against measurement. It also puts Yb's filled 4f levels too high, which narrows the gap of a compound of divalent Yb or closes it."], "caution": "The crystal's structure or ground state is in some doubt; see the notes after the results.", "structure": {"cell": {"a": 6.693, "b": 7.261, "c": 9.741, "alpha": 88.62, "beta": 77.33, "gamma": 88.92}, "sites": [["Na", "2i", 0.0148, 0.3806, 0.2903], ["Yb", "2i", 0.4286, 0.1221, 0.7148], ["P", "2i", 0.2887, 0.0694, 0.0671], ["P", "2i", 0.4394, 0.3945, 0.4386], ["S", "2i", 0.1725, 0.0061, 0.2682], ["S", "2i", 0.1343, 0.2459, 0.9705], ["S", "2i", 0.1737, 0.3054, 0.5632], ["S", "2i", 0.3414, 0.8087, 0.5712], ["S", "2i", 0.3814, 0.8397, 0.9413], ["S", "2i", 0.4175, 0.5163, 0.2545]], "relaxed_in": "r²SCAN+rVV10", "starting_structure": "a calculated one from the Materials Project"}, "ground_state": {"method": "r²SCAN+rVV10", "program": "dft", "energy_above_hull_meV_per_atom": 50, "magnetic_order": "ferromagnetic", "kind_of_order_is_decided_in_this_method": false}, "notes_on_the_results": {"notes": ["A strained cell's electrons did not reach self-consistency.", "The remaining notes are on the crystal's structure and ground state.", "The crystal's relaxation moved far from the starting structure.", "The crystal lies 50 meV per atom above another structure of this formula, a measured one (COD 1526108) in space group P-1 too but with its atoms arranged differently.", "The magnetic order is undecided, since the lowest states are too close to rank with confidence. DFT often gives a metal weak moments that the real one lacks, so this one's may not be real.", "Spin–orbit coupling takes the ground state's density of states at the Fermi level from 0.52 to 0.89 per eV per atom. So large a change may come from a sharp peak, and is then unreliable."]}, "run_times": {"this_calculation": ["r²SCAN+rVV10 relaxation in a fixed cell for the elastic constants, with its SCF unconverged, 9 runs (20 atoms, 384 k-points, spin-polarised): 15 to 33 min each on 16 vCPUs (AMD EPYC), summing to 3.4 h.", "r²SCAN+rVV10 relaxation in a fixed cell for the elastic constants (20 atoms, 384 k-points, spin-polarised, 10 steps): 28 min on 16 vCPUs (AMD EPYC).", "Together these used 62 vCPU-hours."]}}